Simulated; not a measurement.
{"formula": "HgCd3Se4", "space_group": "P-43m", "property": "Seebeck coefficient against doping and temperature", "of": {"carriers": "electrons"}, "method": {"name": "Boltzmann equation at a constant relaxation time, on HSE06's bands with spin–orbit coupling, as our own script fitted them to its levels and r²SCAN's", "program": "The DFT code and BoltzTraP2 26.3.1", "known_error": "In our tests on 16 doped crystals with gaps under 1 eV in r²SCAN, it missed 66 measured coefficients by 20 μV/K in the median, and nine in ten by under 70."}, "notes": ["BoltzTraP2 interpolated the bands from 67 k-points that symmetry leaves distinct, and misses further points near the edges by about 1 meV.", "Each mass is that of one parabolic band with as many electrons and the same conductivity or Seebeck coefficient.", "While one sign of carrier conducts, the coefficient depends on how the relaxation time changes with energy, and not on its length. The second set of values has scattering in proportion to the density of states, which in doped crystals missed measurements by more, nearly always falling short, and sometimes had the wrong sign.", "The highest power factor is sought among the dopings of 10¹⁷ to 10²¹ per cm³ that give the coefficient the carriers' own sign, and leave the Fermi level within 0.5 eV of the gap.", "Doping only moves the Fermi level in the static crystal's bands, which is crude at 10²¹ per cm³. Phonon drag and polarons are left out, and whether the crystal can be so doped or so heated isn't calculated.", "The remaining notes are on the crystal's structure and ground state.", "Without spin–orbit coupling, a narrow gap in r²SCAN+rVV10 of a compound of Sb, Te, Hg or Tl can be too wide as well as too narrow.", "With spin–orbit coupling a gap in r²SCAN+rVV10 is usually too narrow, so it needn't be nearer the real one than the gap without."], "caution": "Some of these results are doubtful; see the notes after them.", "structure": {"cell": {"a": 6.112}, "sites": [["Hg", "1a", 0, 0, 0], ["Cd", "3c", 0, 0.5, 0.5], ["Se", "4e", 0.2516, 0.2516, 0.2516]], "relaxed_in": "r²SCAN+rVV10", "starting_structure": "a calculated one from the Alexandria database"}, "values": {"net_doping_per_cm3": [1e+18, 1e+19, 1e+20, 1e+21], "seebeck_coefficient_microvolt_per_K": {"300 K": [-187, -60, null, null], "600 K": [-276, -113, null, null], "900 K": [-333, -158, null, null]}, "seebeck_coefficient_with_scattering_by_density_of_states_microvolt_per_K": {"300 K": [-138, -27, null, null], "600 K": [-216, -62, null, null], "900 K": [-268, -95, null, null]}, "conductivity_over_relaxation_time_1e18_per_ohm_m_s": {"300 K": [0.3, 2.5, null, null], "600 K": [0.27, 2.4, null, null], "900 K": [0.25, 2.2, null, null]}, "undoped_seebeck_coefficient_microvolt_per_K": {"600 K": -595, "900 K": -390}, "undoped_seebeck_coefficient_with_scattering_by_density_of_states_microvolt_per_K": {"600 K": -769, "900 K": -505}, "undoped_conductivity_over_relaxation_time_1e18_per_ohm_m_s": {"600 K": 0.00044, "900 K": 0.017}, "undoped_carriers_of_each_sign_per_cm3": {"600 K": 1400000000000000.0, "900 K": 5.8e+16}, "fermi_level_above_the_conduction_band_bottom_eV": {"300 K": [0.03, 0.17, null, null], "600 K": [-0.03, 0.16, null, null], "900 K": [-0.1, 0.13, null, null]}, "conductivity_mass_in_electron_masses": {"300 K": [0.094, 0.11, null, null], "600 K": [0.1, 0.12, null, null], "900 K": [0.12, 0.13, null, null]}, "seebeck_mass_in_electron_masses": {"300 K": [0.086, 0.094, null, null], "600 K": [0.09, 0.097, null, null], "900 K": [0.096, 0.1, null, null]}, "highest_power_factor_over_relaxation_time_1e10_W_per_m_K2_s": {"300 K": 1.1, "600 K": 3.1, "900 K": 5.6}, "doping_at_that_power_factor_per_cm3": {"300 K": 2e+18, "600 K": 7e+18, "900 K": 2e+19}, "seebeck_coefficient_at_that_power_factor_microvolt_per_K": {"300 K": -136, "600 K": -136, "900 K": -132}, "gap_of_these_bands_eV": 0.94}, "ground_state": {"method": "r²SCAN+rVV10", "program": "dft", "energy_above_hull_meV_per_atom": 9, "magnetic_order": "none"}, "notes_on_the_results": {"notes": ["The bands are r²SCAN's, corrected by a fit to HSE06's own levels at 34 k-points. Near the edges the fit misses a point that is left out of it by about 1 meV, on average.", "The bands have a gap of 0.94 eV, against a gap of 0.50 eV in r²SCAN with spin–orbit coupling.", "Within 0.3 eV of their bottom, the conduction bands have minima at Γ (one valley).", "The undoped values hang on the gap, and the coefficient above all on the assumption that electrons and holes have the same relaxation time. At 600 and 900 K they hold only for a perfect crystal, since a real one's defects can outnumber so few carriers. At 600 K the coefficient can be tens of μV/K off, since the sums count no state over 18 kT from the Fermi level. At 300 K the gap is too wide for the sums to give them.", "A null Seebeck coefficient at one doping is where the Fermi level would lie over 0.5 eV beyond the gap, which wasn't calculated."]}, "run_times": {"this_property": ["r²SCAN single point, 2 runs (8 atoms): 7 s (54 k-points) and 10 s (256 k-points) on 4 vCPUs (AMD EPYC).", "r²SCAN single point with band energies, 2 runs (8 atoms, 5×5×5 k-mesh): 6 s (bands at 2 k-points) and 14 s (bands at 36 k-points) on 4 vCPUs (AMD EPYC).", "r²SCAN+SOC single point with band energies, 3 runs (8 atoms, 5×5×5 k-mesh): from 14 s (bands at 19 k-points) to 25 s (bands at 44 k-points) on 16 vCPUs (AMD EPYC), summing to 54 s.", "r²SCAN+SOC single point with band energies, 2 runs (8 atoms, 5×5×5 k-mesh): 36 s (bands at 4 k-points) and 42 s (bands at 8 k-points) on 4 vCPUs (AMD EPYC).", "Gaussian-process model of a hybrid's correction to the bands, 3 runs: 1 s each on 4 vCPUs (AMD EPYC), summing to 3 s.", "HSE06+SOC single point with band energies, 3 runs (8 atoms, 3×3×3 k-mesh, light settings): from 3.0 min (bands at 9 k-points) to 4.7 min (bands at 12 k-points) on 16 vCPUs (AMD EPYC), summing to 11 min.", "BoltzTraP2, band interpolation and Boltzmann transport (8 atoms, 16 bands, 67 irreducible k-points): 6 s on 4 vCPUs (AMD EPYC).", "BoltzTraP2, band interpolation and search for valleys (8 atoms, 16 bands, 67 irreducible k-points): 5 s on 4 vCPUs (AMD EPYC).", "Together these used 3.2 vCPU-hours."]}}